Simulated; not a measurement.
{"formula": "ZrCo", "space_group": "Pm-3m", "property": "relaxed structure and ground state", "method": {"name": "PBEsol", "program": "dft", "in_general": "The crystal is relaxed with density functional theory in a plane-wave PAW code, using PBEsol, a GGA functional, with spin. DFT starts from a learned potential's guess (PET-MAD or PET-OMat) where that lies near the starting structure, and from the starting structure too where the guess goes far. A few collinear magnetic orders are tried wherever a moment survives, and the relaxation keeps the starting symmetry unless such an order lowers it. All this is at 0 K, for perfectly ordered crystals, without zero-point energy, spin–orbit coupling, a Hubbard U or long-range dispersion forces."}, "caution": "Some of these results are doubtful; see the notes after them.", "values": {"volume_Å3_per_atom": 15.43, "density_g_per_cm3": 8.08, "formation_energy_eV_per_atom": -0.297, "band_gap_eV": 0.0, "magnetic_order": "ferromagnetic", "net_spin_moment_μB_per_formula_unit": 0.25, "largest_atomic_spin_moment_μB": 0.3}, "structure": {"cell": {"a": 3.137}, "sites": [["Zr", "1a", 0, 0, 0], ["Co", "1b", 0.5, 0.5, 0.5]], "relaxed_in": "PBEsol", "starting_structure": "a measured one from the Crystallography Open Database", "before_relaxation": {"space_group": "Pm-3m", "cell": {"a": 3.194}, "sites": [["Zr", "1a", 0, 0, 0], ["Co", "1b", 0.5, 0.5, 0.5]]}}, "measured": ["Measured at an unlisted temperature: a = 3.194 Å (Vestnik Moskovskogo Universiteta, Khimiya 23, 35, 1968; COD 1524036). The relaxed volume is 5.3% smaller."], "notes_on_the_results": {"notes": ["Relaxed ZrCo: space group Pm-3m, 2 atoms in the primitive cell, 15.43 Å³ per atom, 8.08 g/cm³", "Neighbours: Zr has 8 Co at 2.72 Å and 6 Zr at 3.14 Å. Co has 8 Zr at 2.72 Å and 6 Co at 3.14 Å.", "Formation energy: −0.297 eV per atom, from hcp Zr (space group P6_3/mmc) and ferromagnetic hcp Co (space group P6_3/mmc).", "Magnetism: undecided, since the lowest states are too close to rank with confidence. The results here are for one of them, which is ferromagnetic, with a net moment of 0.25 μB per formula unit (μ₀M = 0.095 T). The moments within atomic spheres, whose radii are about 0.4 of each atom's shortest bond and so grow with it, are Co 0.30 μB. DFT often gives a metal weak moments that the real one lacks, so these may not be real.", "This is the lowest state found from five collinear starts. On the structure relaxed from parallel spins, rougher runs with fewer k-points give the states these energies in meV per Co, by the share of Co–Co pairs that are opposed: all at 3.14 Å (0.4 μB on Co), −0.2; parallel, 0; no moments, +1.5. With each relaxed and with the full k-points, the best other state lies 0.1 meV per Co higher.", "Band gap (PBEsol): none, so it is a metal. The density of states at the Fermi level, averaged over about 0.1 eV, is 1.16 per eV per atom. Its spin polarisation is 12%, in favour of the minority spin."]}, "run_times": {"this_calculation": ["The learned potential PET-OMat, first guess at the structure, which DFT may not use (2 atoms): 5 s on 4 vCPUs (AMD EPYC).", "PBEsol single point, 13 runs: from 1 s (2 atoms, 2,048 k-points, light settings) to 78 s (4 atoms, 1,024 k-points, spin-polarised, light settings) on 4 vCPUs (AMD EPYC), summing to 3.5 min.", "PBEsol relaxation, 8 runs: from 7 s (2 atoms, 6,912 k-points, 4 steps) to 36 s (4 atoms, 3,456 k-points, spin-polarised, 4 steps) on 4 vCPUs (AMD EPYC), summing to 3.0 min.", "PBEsol single point with band energies (2 atoms, 6,912 k-points, bands at 231 k-points, spin-polarised): 9 s on 4 vCPUs (AMD EPYC).", "Together these used 27 vCPU-minutes."]}}